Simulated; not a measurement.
{"formula": "Ni2SbTe", "space_group": "P-3m1", "property": "orbital make-up of the electronic states", "method": {"name": "r²SCAN+rVV10, with Löwdin's projections of the states", "program": "our DFT code", "known_error": "In our tests on 61 crystals, our DFT code and VASP agreed within 0.05 eV on a centre and 1 point on a share nine times in ten, but another choice of orbitals often changes a share by 10 to 60% of itself, and typically moves a centre by 0.1 eV, or by 0.3 for an early metal's d and 0.7 for a metal's p."}, "notes": ["Our DFT code projects the states on free atoms' orbitals, made orthogonal by Löwdin's method, and our own script averages over energy, so counts and shares are approximate.", "A shell's centre is the mean energy of the middle 80% of its filled states, over all its element's atoms, and its marks are the means around their 10% and 90% points. Its count includes its share of the bonds, so a formally empty shell has one too.", "Energies are from the Fermi level, and states are counted down to −12 eV, or −17 for Sb 5s, Sb 5p, Te 5s and Te 5p. A shell may have gaps between its marks, so its centre is a mean and needn't be a level. Weight in a distant band can pull a mark far out, and the centre too.", "Densities of states are of both spins, and are converged to about 5%, except beside narrow peaks and in dips. Those at the Fermi level are averaged over about 0.1 eV, so beside a steep edge they take in its tail.", "The rest of the states lies in shells that aren't named, such as most elements' outer s, or in no orbital, as between the atoms. Most metals' empty p shells aren't projected on, so their neighbours' counts and shares take in part of that weight.", "These states are calculated without spin–orbit coupling, which would split Sb 5p and Te 5p."], "caution": "The crystal's structure or ground state is in some doubt; see the notes after the results.", "values": {"filled_shells": {"Ni 3d": {"electrons_per_atom": 8.9, "centre_eV": -2.0, "lower_mark_eV": -3.6, "upper_mark_eV": -0.7}, "Sb 5s": {"electrons_per_atom": 1.7, "centre_eV": -9.83, "lower_mark_eV": -11.8, "upper_mark_eV": -3.9}, "Sb 5p": {"electrons_per_atom": 3.4, "centre_eV": -4.1, "lower_mark_eV": -6.8, "upper_mark_eV": -1.2}, "Te 5s": {"electrons_per_atom": 1.9, "centre_eV": -11.46, "lower_mark_eV": -12.7, "upper_mark_eV": -7.2}, "Te 5p": {"electrons_per_atom": 4.2, "centre_eV": -3.14, "lower_mark_eV": -5.5, "upper_mark_eV": -0.7}}, "states_at_the_fermi_level_per_eV_per_atom": 0.58, "mean_states_per_eV_per_atom_in_ranges_from_the_fermi_level": {"−1.5 to 0 eV": 1.25, "−0.3 to 0 eV": 0.78, "0 to 0.3 eV": 0.47, "0 to 1.5 eV": 0.44}, "shares_at_the_fermi_level_percent": {"Ni 3d": 50, "Te 5p": 27, "Sb 5p": 12, "Sb 5s": 3, "Te 5s": 1, "the rest": 8}, "states_at_the_fermi_level_per_eV_per_atom_of_its_element": {"Ni 3d": 0.58, "Sb 5s": 0.065, "Sb 5p": 0.27, "Te 5s": 0.015, "Te 5p": 0.63}}, "structure": {"cell": {"a": 3.803, "c": 12.106}, "sites": [["Ni", "2d", "1/3", "2/3", 0.0459], ["Ni", "2d", "1/3", "2/3", 0.2624], ["Sb", "2c", 0, 0, 0.1421], ["Te", "2d", "1/3", "2/3", 0.6329]], "relaxed_in": "r²SCAN+rVV10", "starting_structure": "a calculated one from the Alexandria database"}, "ground_state": {"method": "r²SCAN+rVV10", "program": "our DFT code", "energy_above_hull_meV_per_atom": 95, "magnetic_order": "none"}, "notes_on_the_results": {"notes": ["Within 1.5 eV of the Fermi level the density of states, per eV and atom and averaged over about 0.1 eV, is highest (2.09) at −1.15 eV. It stays above half of that from −2.93 to −0.83 eV, which reaches beyond those 1.5 eV. Within 1.5 eV of the Fermi level it is lowest (0.36) at the upper end of that range.", "The remaining notes are on the crystal's structure and ground state.", "Another structure of this formula, one from the Materials Project in space group P-6m2, lies 62 meV per atom below the crystal."]}, "run_times": {"this_property": ["Our DFT code, r²SCAN+rVV10 single point with density of states (8 atoms, 363 k-points, 2,400-point k-mesh for the density of states): 18 s on 16 vCPUs (Intel Xeon)."]}}